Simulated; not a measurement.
{"formula": "ScRu2Ge2", "space_group": "I4/mmm", "property": "electric field gradients and quadrupole couplings", "method": {"name": "r²SCAN", "program": "dft", "known_error": "In our tests on 74 crystals, 83 quadrupole couplings of various elements lay typically 10% from the measured ones, and within 25% four times in five, though small ones can be far off."}, "notes": ["The gradients are for atoms at rest. Vzz is the tensor's principal value of largest size. A coupling is the size of eQVzz/h, for the isotope's tabulated quadrupole moment Q (Stone, IAEA, INDC(NDS)-0833, 2021)."], "caution": "Some of these results are doubtful; see the notes after them.", "structure": {"cell": {"a": 4.194, "c": 9.568}, "sites": [["Sc", "2a", 0, 0, 0], ["Ru", "4d", 0, 0.5, 0.25], ["Ge", "4e", 0, 0, 0.3718]], "relaxed_in": "r²SCAN", "starting_structure": "a calculated one from the Open Quantum Materials Database"}, "values": {"sites": {"Sc": {"Vzz_1e21_V_per_m2": -4.13, "asymmetry": 0.0, "Vzz_axis": "along c (towards a neighbouring Ge)", "isotope": "45Sc", "quadrupole_coupling_size_MHz": 22.0, "highest_NQR_line_MHz": 4.71}, "Ru": {"Vzz_1e21_V_per_m2": 5.5, "asymmetry": 0.0, "isotope": "101Ru", "quadrupole_coupling_size_MHz": 61.2, "highest_NQR_line_MHz": 18.3}, "Ge": {"Vzz_1e21_V_per_m2": 5.16, "asymmetry": 0.0, "isotope": "73Ge", "quadrupole_coupling_size_MHz": 24.5, "highest_NQR_line_MHz": 4.08}}}, "ground_state": {"method": "r²SCAN", "program": "dft", "energy_above_hull_meV_per_atom": 75, "magnetic_order": "none"}, "notes_on_the_results": {"notes": ["At Ru and Ge, a coarser mesh of k-points may change the gradient by up to a quarter, or by 0.04 × 10²¹ V/m² where it is small."]}, "run_times": {"this_property": ["r²SCAN single point with electric field gradients, 2 runs (5 atoms): 22 s (2,304 k-points) and 48 s (4,800 k-points) on 4 vCPUs (Intel Xeon)."]}}